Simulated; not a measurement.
{"formula": "Ba3SrRu2O9", "space_group": "C2/c", "property": "phonon spectrum", "method": {"name": "harmonic phonons by finite displacements in r²SCAN", "program": "The DFT code for the forces and phonopy 4.13 for the interpolation, with our own scripts for the force constants and sums", "known_error": "In our tests of r²SCAN on magnetic insulators, mostly with a U, the highest optical frequency at Γ, without any longitudinal shift, was typically 1% from the measured one and at worst 35% (17 crystals), and the entropy, which lacks the spins' part, up to 22% too low (4)."}, "notes": ["The force constants are from frozen waves at 6 distinct wavevectors, on a superlattice that is at least 11 Å across.", "The LO–TO splitting is from Born charges and ε∞ found by perturbation theory with PBEsol+U, on the crystal as relaxed in PBEsol+U, with a U of 3.5 eV on Ru, so the longitudinal modes and the highest frequency are less sure than the rest.", "The sums over the modes are given whether or not the crystal survives to each temperature, and leave out anharmonicity, thermal expansion and the spins' part.", "An instability between the calculated wavevectors could be missed, as could a weak one to a uniform strain.", "The Debye temperature is that of a Debye spectrum with the same mean frequency, and can lie far from the usual one, which rests on the sound waves.", "Wavevectors q are in the reciprocal axes of the conventional cell. After ≡ comes the shortest equivalent one.", "The remaining notes are on the crystal's structure and ground state.", "r²SCAN can choose the wrong magnetic order, or give one to a crystal that really has none."], "caution": "Some of these results are doubtful; see the notes after them.", "values": {"has_imaginary_modes": false, "highest_frequency_cm-1": 778, "optical_frequencies_at_gamma_cm-1": [34, 35, 38, 42, 48, 51, 57, 66, 67, 69, 74, 83, 83, 85, 87, 91, 91, 92, 102, 106, 109, 109, 110, 117, 120, 120, 136, 146, 147, 149, 160, 168, 171, 176, 177, 191, 193, 201, 201, 218, 231, 233, 236, 242, 256, 256, 267, 288, 290, 306, 308, 308, 309, 312, 318, 339, 357, 365, 366, 368, 369, 373, 373, 393, 394, 425, 425, 458, 458, 484, 484, 489, 549, 551, 553, 628, 629, 631, 634, 634, 639, 640, 642, 695, 755, 771, 778], "frequencies_at_zone_boundary_cm-1": {"q = (0, 0, 1/2)": [23, 23, 27, 27, 40, 40, 48, 48, 49, 49, 70, 70, 75, 75, 82, 82, 90, 90, 90, 90, 97, 97, 107, 107, 110, 110, 112, 112, 131, 131, 147, 147, 164, 164, 170, 170, 179, 179, 187, 187, 203, 203, 231, 231, 232, 232, 249, 249, 264, 264, 289, 289, 307, 307, 308, 308, 316, 316, 357, 357, 365, 365, 371, 371, 374, 374, 394, 394, 425, 425, 458, 458, 484, 484, 549, 549, 552, 552, 629, 629, 632, 632, 638, 638, 641, 641, 752, 752, 775, 775], "q = (1, 0, 0) ≡ (0, 1, 0)": [30, 48, 54, 57, 58, 59, 62, 68, 71, 74, 78, 80, 80, 80, 83, 87, 88, 89, 103, 103, 108, 112, 116, 122, 124, 128, 133, 135, 145, 152, 160, 166, 171, 175, 177, 186, 187, 190, 191, 197, 203, 203, 216, 217, 247, 254, 259, 259, 264, 266, 289, 294, 304, 304, 305, 305, 311, 320, 344, 347, 347, 353, 367, 370, 394, 395, 399, 407, 425, 426, 471, 483, 485, 485, 492, 499, 534, 539, 627, 633, 635, 640, 642, 668, 692, 694, 735, 744, 746, 759], "q = (1/2, 1/2, 0)": [35, 40, 45, 54, 56, 57, 67, 68, 69, 70, 74, 78, 81, 81, 83, 84, 93, 96, 102, 102, 106, 106, 109, 110, 119, 125, 129, 134, 156, 156, 160, 161, 165, 167, 174, 175, 184, 187, 190, 196, 197, 216, 219, 230, 248, 254, 255, 258, 260, 270, 283, 288, 297, 305, 307, 308, 325, 330, 341, 344, 355, 356, 364, 364, 393, 396, 400, 401, 432, 438, 462, 463, 468, 476, 514, 517, 540, 540, 628, 634, 638, 641, 643, 666, 684, 694, 733, 737, 748, 764], "q = (1/2, 1/2, 1/2)": [37, 39, 46, 52, 54, 60, 62, 66, 70, 73, 76, 78, 81, 82, 83, 84, 90, 96, 100, 101, 102, 106, 111, 115, 118, 124, 133, 135, 153, 155, 157, 159, 164, 169, 176, 182, 184, 186, 187, 189, 202, 209, 224, 228, 250, 254, 256, 258, 263, 266, 284, 287, 297, 303, 305, 317, 325, 326, 338, 348, 352, 357, 363, 365, 391, 397, 401, 401, 435, 436, 463, 463, 467, 476, 512, 521, 536, 542, 630, 631, 640, 642, 649, 655, 688, 694, 732, 735, 756, 759], "q = (1, 0, 1/2) ≡ (0, 1, 1/2)": [41, 41, 53, 53, 61, 61, 65, 65, 72, 72, 78, 78, 79, 79, 84, 84, 92, 92, 97, 97, 116, 116, 118, 118, 125, 125, 135, 135, 147, 147, 162, 162, 175, 175, 180, 180, 190, 190, 196, 196, 200, 200, 215, 215, 253, 253, 260, 260, 263, 263, 291, 291, 304, 304, 307, 307, 314, 314, 343, 343, 352, 352, 368, 368, 395, 395, 403, 403, 426, 426, 476, 476, 485, 485, 497, 497, 536, 536, 629, 629, 638, 638, 654, 654, 693, 693, 741, 741, 752, 752]}, "dispersion_cm-1": {"(ζ, 0, 0)": {"ζ = 0": [0, 0, 0, 34, 38, 39, 42, 48, 51, 59, 67, 67, 69, 76, 83, 83, 85, 87, 91, 91, 93, 102, 109, 109, 109, 109, 117, 121, 136, 142, 146, 147, 149, 160, 168, 172, 177, 179, 193, 201, 201, 217, 227, 231, 235, 236, 242, 256, 256, 267, 288, 290, 306, 308, 308, 312, 312, 318, 340, 357, 365, 366, 369, 370, 373, 373, 394, 394, 425, 425, 458, 459, 484, 489, 508, 549, 551, 553, 628, 629, 631, 634, 639, 640, 642, 692, 720, 755, 771, 778], "ζ = 1/2*": [37, 43, 45, 49, 49, 52, 61, 70, 71, 74, 78, 79, 81, 84, 90, 91, 94, 96, 98, 101, 104, 106, 110, 114, 119, 125, 127, 132, 148, 157, 162, 163, 164, 168, 173, 181, 181, 182, 191, 193, 204, 214, 220, 221, 252, 254, 254, 260, 260, 269, 286, 291, 300, 306, 306, 308, 327, 327, 339, 342, 356, 357, 364, 365, 392, 394, 399, 400, 435, 436, 460, 462, 470, 480, 510, 517, 539, 543, 630, 634, 639, 642, 647, 662, 684, 694, 735, 736, 748, 762], "ζ = 1": [30, 48, 54, 57, 58, 59, 62, 68, 71, 74, 78, 80, 80, 80, 83, 87, 88, 89, 103, 103, 108, 112, 116, 122, 124, 128, 133, 135, 145, 152, 160, 166, 171, 175, 177, 186, 187, 190, 191, 197, 203, 203, 216, 217, 247, 254, 259, 259, 264, 266, 289, 294, 304, 304, 305, 305, 311, 320, 344, 347, 347, 353, 367, 370, 394, 395, 399, 407, 425, 426, 471, 483, 485, 485, 492, 499, 534, 539, 627, 633, 635, 640, 642, 668, 692, 694, 735, 744, 746, 759]}, "(0, ζ, 0)": {"ζ = 0": [0, 0, 0, 34, 35, 38, 42, 48, 51, 57, 66, 67, 69, 74, 83, 83, 86, 87, 91, 91, 92, 106, 108, 109, 109, 117, 120, 121, 136, 139, 147, 147, 151, 160, 171, 171, 176, 177, 191, 201, 201, 218, 224, 231, 233, 238, 242, 256, 256, 267, 288, 292, 307, 308, 308, 309, 312, 318, 339, 357, 365, 367, 368, 372, 373, 373, 393, 394, 425, 426, 458, 484, 484, 485, 489, 549, 551, 553, 628, 629, 631, 634, 634, 640, 642, 695, 721, 756, 771, 778], "ζ = 1/2*": [30, 37, 44, 52, 52, 57, 57, 63, 64, 68, 75, 77, 81, 82, 83, 85, 88, 90, 92, 97, 100, 104, 106, 108, 116, 123, 125, 127, 135, 140, 149, 165, 168, 170, 176, 176, 178, 185, 190, 196, 206, 210, 218, 222, 241, 245, 253, 257, 258, 265, 294, 294, 301, 305, 309, 309, 313, 318, 343, 343, 355, 358, 367, 372, 386, 388, 397, 399, 425, 426, 477, 478, 483, 485, 492, 511, 544, 546, 627, 632, 634, 638, 640, 656, 664, 695, 729, 749, 756, 772], "ζ = 1": [30, 48, 54, 57, 58, 59, 62, 68, 71, 74, 78, 80, 80, 80, 83, 87, 88, 89, 103, 103, 108, 112, 116, 122, 124, 128, 133, 135, 145, 152, 160, 166, 171, 175, 177, 186, 187, 190, 191, 197, 203, 203, 216, 217, 247, 254, 259, 259, 264, 266, 289, 294, 304, 304, 305, 305, 311, 320, 344, 347, 347, 353, 367, 370, 394, 395, 399, 407, 425, 426, 471, 483, 485, 485, 492, 499, 534, 539, 627, 633, 635, 640, 642, 668, 692, 694, 735, 744, 746, 759]}, "(0, 0, ζ)": {"ζ = 0": [0, 0, 0, 34, 36, 38, 42, 48, 51, 61, 67, 69, 70, 83, 83, 85, 87, 88, 91, 91, 94, 102, 108, 109, 109, 109, 117, 121, 124, 136, 146, 147, 149, 160, 168, 171, 177, 184, 193, 193, 201, 201, 231, 231, 233, 236, 242, 256, 256, 267, 288, 290, 306, 308, 308, 310, 312, 318, 357, 358, 365, 366, 369, 373, 373, 375, 394, 394, 425, 425, 458, 459, 484, 484, 548, 549, 551, 553, 628, 630, 631, 634, 636, 639, 640, 642, 744, 755, 771, 778], "ζ = 1/4*": [11, 14, 25, 33, 36, 38, 40, 49, 50, 57, 69, 69, 70, 81, 83, 84, 88, 88, 91, 91, 94, 101, 108, 108, 109, 110, 113, 115, 127, 135, 147, 147, 157, 161, 168, 174, 178, 179, 190, 191, 201, 203, 230, 231, 233, 234, 244, 254, 259, 266, 288, 290, 306, 308, 308, 309, 314, 317, 357, 358, 365, 366, 370, 372, 374, 375, 394, 394, 425, 425, 458, 458, 484, 484, 548, 549, 551, 553, 629, 630, 631, 633, 637, 639, 640, 642, 747, 755, 772, 777], "ζ = 1/2": [23, 23, 27, 27, 40, 40, 48, 48, 49, 49, 70, 70, 75, 75, 82, 82, 90, 90, 90, 90, 97, 97, 107, 107, 110, 110, 112, 112, 131, 131, 147, 147, 164, 164, 170, 170, 179, 179, 187, 187, 203, 203, 231, 231, 232, 232, 249, 249, 264, 264, 289, 289, 307, 307, 308, 308, 316, 316, 357, 357, 365, 365, 371, 371, 374, 374, 394, 394, 425, 425, 458, 458, 484, 484, 549, 549, 552, 552, 629, 629, 632, 632, 638, 638, 641, 641, 752, 752, 775, 775]}}, "density_of_states": {"bin_width_cm-1": 40, "percent_of_modes": [2, 12, 14, 7, 10, 5, 6, 8, 5, 6, 3, 3, 3, 2, 0, 4, 3, 2, 3, 1]}, "mean_frequency_cm-1": 289, "mean_frequency_by_element_cm-1": {"Ba": 84, "Sr": 175, "Ru": 254, "O": 377}, "debye_temperature_of_the_mean_frequency_K": 554, "widest_gap_cm-1": 72, "branch_groups": [{"branches": 50, "range_cm-1": [0, 270], "kinetic_energy_percent": {"O": 36, "Ba": 36, "Ru": 17, "Sr": 12}}, {"branches": 18, "range_cm-1": [283, 407], "kinetic_energy_percent": {"O": 90}}, {"branches": 2, "range_cm-1": [425, 438], "kinetic_energy_percent": {"O": 99}}, {"branches": 8, "range_cm-1": [458, 555], "kinetic_energy_percent": {"O": 86, "Ru": 14}}, {"branches": 8, "range_cm-1": [627, 696], "kinetic_energy_percent": {"O": 91}}, {"branches": 4, "range_cm-1": [720, 778], "kinetic_energy_percent": {"O": 93}}], "zero_point_energy_meV_per_atom": 53.7, "vibrational_free_energy_meV_per_atom": {"50 K": 53, "100 K": 50, "200 K": 35, "298 K": 12, "600 K": -98, "1000 K": -301}, "vibrational_entropy_J_per_K_mol_atoms": {"50 K": 3.4, "100 K": 9.1, "200 K": 19.0, "298 K": 26.6, "600 K": 42.2, "1000 K": 54.5}, "isochoric_heat_capacity_J_per_K_mol_atoms": {"50 K": 5.7, "100 K": 11.1, "200 K": 17.4, "298 K": 20.5, "600 K": 23.6, "1000 K": 24.4}, "isochoric_specific_heat_at_298_K_J_per_g_K": 0.364, "mean_on_site_force_constant_N_per_m": {"Ba": 73, "Sr": 182, "Ru": 561, "O": 171}, "rms_displacement_along_one_axis_at_298_K_Å": null, "rms_displacement_along_one_axis_at_0_K_Å": null, "rms_displacement_by_axis_at_298_K_Å": null}, "structure": {"cell": {"a": 5.999, "b": 10.322, "c": 15.073, "beta": 92.1}, "sites": [["Ba", "4e", 0, 0.0071, 0.25], ["Ba", "8f", 0.01, 0.3346, 0.6025], ["Sr", "4a", 0, 0, 0], ["Ru", "8f", 0.0224, 0.3333, 0.1608], ["O", "4e", 0, 0.485, 0.25], ["O", "8f", 0.0492, 0.1759, 0.0995], ["O", "8f", 0.1785, 0.4057, 0.4241], ["O", "8f", 0.222, 0.2613, 0.2638], ["O", "8f", 0.2249, 0.0935, 0.8908]], "relaxed_in": "r²SCAN", "starting_structure": "a calculated one from the Materials Project"}, "ground_state": {"method": "r²SCAN", "program": "dft", "energy_above_hull_meV_per_atom": 0, "magnetic_order": "antiferromagnetic"}, "notes_on_the_results": {"notes": ["No mode is imaginary at the wavevectors that were calculated. Between them the interpolation dips to 4i cm⁻¹ in a few modes, which is probably its own error.", "The optical frequencies at Γ are without the shift of the longitudinal modes, which takes none above the highest.", "The zone's boundary is listed only where a wave doubles the cell. The softest mode there has 44% of its kinetic energy on Ba, 27% on O and 19% on Ru, and moves the atoms mostly along b. O moves furthest.", "The displacements are unsettled and may be far off, and the sums at 50 to 200 K are less sure than the rest, since they rest on the longest waves, which the interpolation makes too soft.", "The forces are those of its calculated antiferromagnetic order at 0 K.", "The dispersion's lines are in the reciprocal axes of the conventional cell, and run from Γ up to the wave that doubles the primitive cell. A point with * is interpolated, which is least sure for the lowest branches, and can make a real mode imaginary. At ζ = 0 the longitudinal modes have their shift for that direction. Here the interpolation may well make the lowest modes too soft.", "The remaining notes are on the crystal's structure and ground state.", "Without a U, the gap in r²SCAN of a compound with moments on an open d shell can be several times too narrow.", "The ground state leaves out spin–orbit coupling, which is strong on Ru, and can change or remove the moments, and with them the order and any gap."]}, "run_times": {"this_property": ["r²SCAN single point, 219 runs (spin-polarised): from 27 s (30 atoms, 64 k-points) to 3.4 min (60 atoms, 32 k-points) on 16 vCPUs, summing to 5.4 h.", "PBEsol+U single point (30 atoms, 24 k-points, spin-polarised): 41 s on 4 vCPUs (AMD EPYC).", "PBEsol+U single point (30 atoms, 96 k-points, spin-polarised): 49 s on 16 vCPUs (AMD EPYC).", "PBEsol+U relaxation (30 atoms, 24 k-points, spin-polarised, 7 steps): 28 s on 16 vCPUs (AMD EPYC).", "PBEsol+U single point with band energies, 2 runs (30 atoms, 96 k-points, spin-polarised): 48 s (bands at 31 k-points) and 72 s (bands at 51 k-points) on 16 vCPUs (AMD EPYC).", "PBEsol+U DFPT permittivity and Born charges with their ground state (30 atoms, 45 k-points, further k-points of its own for the field's response, spin-polarised): 2.7 min on 16 vCPUs (AMD EPYC).", "phonopy, phonon spectrum and thermal properties from given force constants (30 atoms): 8 s on 4 vCPUs (AMD EPYC).", "phonopy, phonon density of states from given force constants (30 atoms): 3 s on 4 vCPUs (AMD EPYC).", "phonopy, phonon dispersion from given force constants (30 atoms): 2 s on 4 vCPUs (AMD EPYC).", "Together these used 88 vCPU-hours."]}}